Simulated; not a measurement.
{"formula": "SrMgCr2O8", "space_group": "P-3m1", "property": "effective masses", "method": {"name": "r²SCAN without spin–orbit coupling or phonons, as the bare bands' conductivity masses, averaged over each edge's carriers at 300 K", "program": "The DFT code and BoltzTraP2 26.3.1"}, "notes": ["A carrier's mass is the harmonic mean over directions.", "The distance to the next band is the least at one k-point, among the states within 0.1 eV of the edge.", "Values are capped at 50 mₑ. A heavier mass is only rough, and the interpolation's noise can make it far too light.", "Coordinates of k are in the reciprocal axes of the conventional cell.", "The remaining notes are on the crystal's structure and ground state.", "In a chromate or an alkali metal's vanadate, the gap in r²SCAN can be too wide, as four were by 15 to 23% in our tests."], "caution": "Some of these results are doubtful; see the notes after them.", "structure": {"cell": {"a": 5.418, "c": 6.842}, "sites": [["Sr", "1a", 0, 0, 0], ["Mg", "1b", 0, 0, 0.5], ["Cr", "2d", "1/3", "2/3", 0.2312], ["O", "2d", "1/3", "2/3", 0.9947], ["O", "6i", 0.1671, 0.8329, 0.3063]], "relaxed_in": "r²SCAN", "starting_structure": "a calculated one from the Alexandria database"}, "values": {"electron_mass_mₑ": 6.0, "electron_masses_by_direction_mₑ": {"in the ab plane": 5.0, "along c": 10}, "electron_density_of_states_mass_mₑ": 15, "effective_density_of_conduction_states_at_300_K_per_cm3": 1.4e+21, "conduction_bottom_at": "near k = (0, 0.39, 0.32)", "distance_to_the_next_conduction_band_eV": 0.0, "hole_mass_mₑ": 2.3, "hole_masses_by_direction_mₑ": {"in the ab plane": 1.6, "along c": "over 50"}, "hole_density_of_states_mass_mₑ": 4.0, "effective_density_of_valence_states_at_300_K_per_cm3": 2e+20, "valence_top_at": "Γ", "distance_to_the_next_valence_band_eV": 0.16}, "ground_state": {"method": "r²SCAN", "program": "dft", "energy_above_hull_meV_per_atom": 22, "magnetic_order": "none"}, "notes_on_the_results": {"notes": ["Holes, whose edge lies at Γ: 1.55 mₑ in the ab plane and 340 along c, with a harmonic mean of 2.32. Their density-of-states mass, with all bands and valleys, is 4.01 mₑ. At the edge's own wavevector, the next band lies 0.18 eV lower. Among the states within 0.1 eV of the edge, that vertical distance falls to about 0.16 eV."], "on_the_method": {"known_error": "We have no test on bands as narrow as its electrons', whose masses depend strongly on the functional, and whose real carriers often hop as small polarons, while in our tests the holes' masses of nine semiconductors were 13% off HSE06's."}}, "run_times": {"this_property": ["r²SCAN single point with band energies, 2 runs (12 atoms, 72 k-points): 9 s (bands at 1 k-point) and 11 s (bands at 50 k-points) on 4 vCPUs (AMD EPYC).", "r²SCAN single point with band energies, 3 runs (12 atoms, 72 k-points): from 9 s (bands at 285 k-points) to 12 s (bands at 320 k-points) on 16 vCPUs (AMD EPYC), summing to 30 s.", "BoltzTraP2, band interpolation and Boltzmann transport (12 atoms, 8 bands, 295 irreducible k-points): 6 s on 4 vCPUs (AMD EPYC).", "Together these used 9.7 vCPU-minutes."]}}